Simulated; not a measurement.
{"formula": "AlGeP", "space_group": "P3m1", "property": "Seebeck coefficient against doping and temperature", "of": {"carriers": "electrons"}, "method": {"name": "Boltzmann equation at a constant relaxation time, on HSE06's bands with spin–orbit coupling, as our own script fitted them to its levels and r²SCAN's", "program": "The DFT code and BoltzTraP2 26.3.1", "known_error": "In our tests on 16 doped crystals with gaps under 1 eV in r²SCAN, it missed 66 measured coefficients by 20 μV/K in the median, and nine in ten by under 70. Our checks add no k-points between the lines that a note describes, so a value can occasionally be off by several times what they show, above all where many bands cross near an edge, as in a supercell."}, "notes": ["Each mass is that of one parabolic band with as many electrons and the same conductivity or Seebeck coefficient.", "The values without an axis are for grains of all orientations side by side.", "While one sign of carrier conducts, the coefficient depends on how the relaxation time changes with energy, and not on its length. The second set of values has scattering in proportion to the density of states, which in doped crystals missed measurements by more, nearly always falling short, and sometimes had the wrong sign.", "Doping only moves the Fermi level in the static crystal's bands, which is crude at 10²¹ per cm³. Phonon drag and polarons are left out, and whether the crystal can be so doped or so heated isn't calculated."], "caution": "Some of these results are doubtful; see the notes after them.", "values": {"net_doping_per_cm3": [1e+18, 1e+19, 1e+20, 1e+21], "seebeck_coefficient_microvolt_per_K": {"300 K": [-507, -311, -135, -42], "600 K": [-603, -405, -216, -80], "900 K": [-659, -465, -272, -114]}, "seebeck_coefficient_with_scattering_by_density_of_states_microvolt_per_K": {"300 K": [-459, -264, -94, -17], "600 K": [-547, -350, -163, -43], "900 K": [-592, -404, -212, -68]}, "seebeck_coefficient_by_axis_microvolt_per_K": {"a": {"300 K": [-509, -313, -137, -45], "600 K": [-607, -410, -221, -85], "900 K": [-664, -472, -279, -120]}, "c": {"300 K": [-504, -308, -131, -34], "600 K": [-595, -397, -207, -68], "900 K": [-650, -452, -259, -101]}}, "conductivity_over_relaxation_time_1e18_per_ohm_m_s": {"300 K": [0.078, 0.78, 7.5, 62], "600 K": [0.072, 0.72, 7.0, 61], "900 K": [0.068, 0.68, 6.7, 61]}, "conductivity_over_relaxation_time_by_axis_1e18_per_ohm_m_s": {"a": {"300 K": [0.072, 0.72, 7.0, 63], "600 K": [0.069, 0.69, 6.8, 63], "900 K": [0.067, 0.67, 6.6, 63]}, "c": {"300 K": [0.089, 0.88, 8.3, 60], "600 K": [0.079, 0.79, 7.6, 58], "900 K": [0.071, 0.71, 6.9, 56]}}, "undoped_seebeck_coefficient_microvolt_per_K": {"600 K": -76, "900 K": -111}, "undoped_seebeck_coefficient_with_scattering_by_density_of_states_microvolt_per_K": {"600 K": 508, "900 K": 286}, "undoped_seebeck_coefficient_by_axis_microvolt_per_K": {"a": {"600 K": 185, "900 K": 69}, "c": {"600 K": -1177, "900 K": -866}}, "undoped_conductivity_over_relaxation_time_1e18_per_ohm_m_s": {"600 K": 7e-05, "900 K": 0.0061}, "undoped_conductivity_over_relaxation_time_by_axis_1e18_per_ohm_m_s": {"a": {"600 K": 8.5e-05, "900 K": 0.0073}, "c": {"600 K": 4e-05, "900 K": 0.0035}}, "undoped_carriers_of_each_sign_per_cm3": {"600 K": 500000000000000.0, "900 K": 4.8e+16}, "fermi_level_above_the_conduction_band_bottom_eV": {"300 K": [-0.09, -0.03, 0.06, 0.28], "600 K": [-0.23, -0.11, 0.02, 0.27], "900 K": [-0.4, -0.22, -0.03, 0.25]}, "conductivity_mass_in_electron_masses": {"300 K": [0.36, 0.36, 0.38, 0.45], "600 K": [0.39, 0.39, 0.4, 0.46], "900 K": [0.41, 0.41, 0.42, 0.46]}, "seebeck_mass_in_electron_masses": {"300 K": [1.1, 1.1, 1.1, 1.4], "600 K": [1.2, 1.2, 1.2, 1.4], "900 K": [1.2, 1.2, 1.3, 1.4]}, "highest_power_factor_over_relaxation_time_1e10_W_per_m_K2_s": {"300 K": 14, "600 K": 40, "900 K": 80}, "doping_at_that_power_factor_per_cm3": {"300 K": 1e+20, "600 K": 5e+20, "900 K": 1e+21}, "seebeck_coefficient_at_that_power_factor_microvolt_per_K": {"300 K": -132, "600 K": -111, "900 K": -114}, "gap_of_these_bands_eV": 1.2}, "structure": {"cell": {"a": 3.92, "c": 9.641}, "sites": [["Al", "1a", 0, 0, 0], ["Al", "1b", "1/3", "2/3", 0.3268], ["Ge", "1a", 0, 0, 0.7411], ["Ge", "1c", "2/3", "1/3", 0.6521], ["P", "1b", "1/3", "2/3", 0.0816], ["P", "1c", "2/3", "1/3", 0.4067]], "relaxed_in": "r²SCAN", "starting_structure": "a calculated one from the Alexandria database"}, "ground_state": {"method": "r²SCAN", "program": "dft", "energy_above_hull_meV_per_atom": 63, "magnetic_order": "none"}, "notes_on_the_results": {"notes": ["The bands are r²SCAN's, corrected by a fit to HSE06's own levels at 54 k-points. Near the edges the fit misses a point that is left out of it by about 3 meV, on average.", "The bands have a gap of 1.20 eV, against a gap of 0.92 eV in r²SCAN with spin–orbit coupling.", "Within 0.3 eV of their bottom, the conduction bands have minima at M (3 valleys). Valleys with a barrier of under 15 meV between them count as one. Where two bands cross, the interpolation can make the crossing look like a valley.", "The sums count the calculated bands' states within 1.2 eV of the band edges, with BoltzTraP2's limit on the Fermi function's argument (fd._FD_XMAX) set to 60. For the second set, our script finds the mean squared velocity at each energy in bins of 0.005 meV, on up to eight randomly shifted k-meshes.", "BoltzTraP2 interpolated the bands from 843 k-points that symmetry leaves distinct, and misses further points near the edges by about 1 meV. The crystal's lattice planes lie up to 9.6 Å apart, so each k-point near a band edge was put on a line of 16 across the zone, at right angles to those planes. As a check, the sums were repeated with lines of half as many, and with a Fourier series that is smoother from one line to the next, each time with other random shifts. That changes the given tables of Seebeck coefficients and conductivities by 1% or less, with a coefficient's size taken as at least 86 μV/K and at most 500.", "The undoped values hang on the gap, and the coefficient above all on the assumption that electrons and holes have the same relaxation time. At 600 and 900 K the two sets disagree even in its sign, so the bands alone don't settle it. At 600 and 900 K they hold only for a perfect crystal, since a real one's defects can outnumber so few carriers. At 300 K so few carriers cross the gap that they aren't given.", "The highest power factor is sought among the dopings of 10¹⁷ to 10²¹ per cm³ that give the coefficient the carriers' own sign, and leave the Fermi level within 0.5 eV of the gap. At 900 K it is still rising at one of those limits.", "The remaining notes are on the crystal's structure and ground state.", "At its size, the gap in r²SCAN is typically 20 to 40% too narrow, by our tests, and can be under half the real one."]}, "run_times": {"this_property": ["r²SCAN+SOC single point with band energies, 3 runs (6 atoms, 72 k-points): from 7 s (bands at 50 k-points) to 16 s (bands at 166 k-points) on 16 vCPUs (AMD EPYC), summing to 38 s.", "r²SCAN+SOC single point with band energies, 3 runs (6 atoms, 72 k-points): from 8 s (bands at 7 k-points) to 12 s (bands at 13 k-points) on 4 vCPUs (AMD EPYC), summing to 29 s.", "Gaussian-process model of a hybrid's correction to the bands, 3 runs: 1 to 2 s each on 4 vCPUs (AMD EPYC), summing to 5 s.", "HSE06+SOC single point with band energies, 2 runs (6 atoms, 81 k-points, light settings): 93 s (bands at 18 k-points) and 1.8 min (bands at 23 k-points) on 16 vCPUs (AMD EPYC).", "r²SCAN+SOC single point with band energies, 3 runs (6 atoms, 72 k-points): from 22 s (bands at 169 k-points) to 26 s (bands at 170 k-points) on 16 vCPUs (Intel Xeon), summing to 72 s.", "BoltzTraP2, band interpolation and Boltzmann transport, 3 runs (6 atoms, 12 bands): from 30 s (843 irreducible k-points) to 35 s (675 irreducible k-points) on 4 vCPUs (AMD EPYC), summing to 99 s.", "BoltzTraP2, band interpolation and search for valleys (6 atoms, 12 bands, 340 irreducible k-points): 8 s on 4 vCPUs (AMD EPYC).", "Together these used 92 vCPU-minutes."]}}